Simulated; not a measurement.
{"formula": "CdSe", "space_group": "P6_3mc", "property": "the gap's shift by zero-point motion and by warming, and its slope", "method": {"name": "the gap with temperature, starting from the crystal as relaxed in r²SCAN+rVV10", "program": "VASP 6.6.1; our DFT code; the learned potential PET-OMAD; the learned potential PET-MAD", "settings": {"functional": "r2SCAN"}, "run_in": "r²SCAN", "by_quantity": ["band gap: r²SCAN+rVV10's gap plus its shift to 300 K, by r²SCAN's harmonic phonons, and in part a learned potential's expansion of a structure that it relaxed and DFT didn't", "slope of the gap with temperature, zero-point shift of the gap: r²SCAN's harmonic phonons, and in part a learned potential's expansion of a structure that it relaxed and DFT didn't"], "in_general": "Second-order perturbation theory (Allen, Heine and Cardona, non-adiabatic) shifts the ground state's band edges by PBEsol's or r²SCAN's harmonic phonons, corrected for long polar waves. Thermal expansion comes from a learned potential, which relaxes the crystal itself, and its effect from the ground state's method. Anharmonicity, spin–orbit coupling and excitons are omitted. PBE's zero-point shifts mostly lie within 25% of measured ones (Miglio and others, 2020), and slopes are usually too gentle. A run that names no functional takes r²SCAN where the tool allows that for the crystal, and otherwise PBEsol. In our tests on 15 crystals, r²SCAN's zero-point shifts were 40% over measured ones at the median. PBEsol's shifts are ABINIT's or Quantum ESPRESSO 7.5's, with our own pseudopotentials. r²SCAN's are VASP's, from displaced supercells. Our scripts join the sums and work out α, the expansion, supercells' force constants and, outside ABINIT, the longest waves."}, "caution": "Some of these results are doubtful; see the notes after them.", "structure": {"cell": {"a": 4.317, "c": 7.041}, "sites": [["Cd", "2b", "1/3", "2/3", 0], ["Se", "2b", "1/3", "2/3", 0.3759]], "relaxed_in": "r²SCAN+rVV10", "starting_structure": "a measured one from the Crystallography Open Database"}, "values": {"zero-point_shift_of_the_gap_with_r²SCAN's_phonons_in_meV": -58, "shift_of_the_gap_at_300_K_from_the_static_crystal's_with_r²SCAN's_phonons_in_meV": -153, "change_of_the_gap_with_temperature_near_300_K_with_r²SCAN's_phonons_in_meV/K": -0.404, "change_of_the_gap_with_temperature_near_300_K_at_a_fixed_lattice_with_r²SCAN's_phonons_in_meV/K": -0.365, "zero-point_shift_of_the_gap_at_a_fixed_lattice_with_r²SCAN's_phonons_in_meV": -50, "shift_of_the_gap_at_300_K_at_a_fixed_lattice_with_r²SCAN's_phonons_in_meV": -138, "band_gap_at_300_K_with_r²SCAN's_phonons_in_eV": 0.94, "Fröhlich_coupling_α_of_the_more_strongly_coupled_carrier_with_r²SCAN's_phonons": 1.1}, "notes_on_the_results": {"notes": ["The gap with temperature, by the non-adiabatic theory of Allen, Heine and Cardona in VASP, with r²SCAN's electrons and harmonic phonons in the ground state's own cell. Between the ground state's band edges this calculation has a gap of 1.12 eV.", "At a fixed lattice, zero-point motion moves the valence edge (at Γ) by +32 meV and the conduction edge (at Γ) by −18, and so the gap by −50. At 300 K these are +82, −56 and −138 meV.", "For comparison, the long-range field of polar phonons alone would bind a hole by 27 meV (α = 1.1, with ⟨√m⟩² = 0.75 electron masses), and an electron by 10 meV (α = 0.39, with ⟨√m⟩² = 0.1 electron masses). That is Fröhlich's αħω, with ε∞ = 6.4, ε₀ = 9.6 and a mean polar phonon of 26 meV. The Born charges and ε∞ are by perturbation theory in our DFT code, with r²SCAN.", "The phonons' mean energy is 15 meV. The atoms' root mean square displacements along one axis at 0 and 300 K are, in pm: Se 4.6 and 13.4; Cd 4.8 and 15.2.", "The thermal expansion is by the quasi-harmonic approximation to first order, in the learned potential PET-OMAD, on a structure that the potential relaxed and DFT didn't. Put on the ground state's own cell, it changes the volume by +0.34% at 0 K and +0.53% at 300 K, by which temperature it has changed a by +0.15% and c by +0.23%. In r²SCAN+rVV10 that moves the gap by −8 and −14 meV, with a slope of −0.039 meV/K near 300 K. A second learned potential, PET-MAD, gives its own expansion, likewise of a structure that it relaxed, by which the gap in r²SCAN+rVV10 moves by −8 and −16 meV, with a slope of −0.045 meV/K. Such potentials' expansions are typically 10 to 20% off measurement, and they often err on which axis expands more.", "In all, the gap lies −58 meV from the static crystal's at 0 K, and −153 meV at 300 K. Near 300 K it changes by −0.404 meV/K: −0.365 by vibrations and −0.039 by expansion. With r²SCAN+rVV10's static gap of 1.09 eV, that leaves 0.94 eV at 300 K.", "The phonons were calculated in one supercell, of 72 atoms and with one wave vector for its electrons, and interpolated to a mesh of 26×26×16, with a correction for longer polar waves. Halving that mesh moves the shifts at 0 and 300 K by 11 and 2 meV, and the slope by 0.03 meV/K. The sum's broadening, of 20 meV, makes the polar phonons' part of the slope a tenth or two too steep. The interpolation has the atoms' dipoles but not their quadrupoles, which overstates the piezoelectric coupling to sound, and can steepen the gap's fall by a few hundredths of a meV/K."], "on_the_method": {"caveats": ["A second learned potential, PET-MAD, gives its own expansion, likewise of a structure that it relaxed, by which the gap in r²SCAN+rVV10 moves by −8 and −16 meV, with a slope of −0.045 meV/K. Such potentials' expansions are typically 10 to 20% off measurement, and they often err on which axis expands more."]}}, "run_times": {"this_calculation": ["Our DFT code, r²SCAN single point (4 atoms, 245 k-points): 4 s on 4 vCPUs (Intel Xeon).", "Our DFT code, r²SCAN DFPT permittivity and Born charges with their ground state (4 atoms, 245 k-points, 1,568-point k-mesh for the field's response in a reduced basis): 3.5 min on 4 vCPUs (Intel Xeon).", "The learned potential PET-OMAD, relaxation, and quasi-harmonic phonons in supercells (4-atom unit cell): 99 s on 4 vCPUs (AMD EPYC).", "Our DFT code, r²SCAN+rVV10 single point, 7 runs (4 atoms, 486 k-points): 10 to 21 s each on 4 vCPUs (Intel Xeon), summing to 2.2 min.", "Our DFT code, r²SCAN+rVV10 single point with band energies, 7 runs (4 atoms, 108 k-points, bands at 39 k-points): 11 to 12 s each on 4 vCPUs (Intel Xeon), summing to 78 s.", "The learned potential PET-MAD, relaxation, and quasi-harmonic phonons in supercells (4-atom unit cell): 2.4 min on 4 vCPUs (AMD EPYC)."]}}